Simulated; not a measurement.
{"formula": "TlAgNpS3", "space_group": "Cmcm", "property": "electric field gradients and quadrupole couplings", "method": {"name": "r²SCAN", "program": "dft", "known_error": "In our tests on 74 crystals, none a known magnet or with a U, 83 quadrupole couplings lay typically 10% from the measured ones, but small ones can be far off, and in four salts with nearly degenerate d orbitals Fe's Mössbauer splittings were mostly 1.6 to 3 times too large."}, "notes": ["The gradients are for atoms at rest. Vzz is the tensor's principal value of largest size. A coupling is the size of eQVzz/h, for the isotope's tabulated quadrupole moment Q (Stone, IAEA, INDC(NDS)-0833, 2021). A site's number counts its element's sites in the structure's order.", "Spin–orbit coupling is left out, which can move the gradients at and beside Tl and Np. In our tests it moved some heavy elements' by next to nothing, and Bi's in Bi₂Se₃ by over half.", "We haven't compared a gradient at Tl with measurement, so the known error doesn't cover it.", "The gradients are those of the magnetic state, whose order, uneven filling of the orbitals or slight distortion can give a site a gradient or an asymmetry that the structure's symmetry forbids. Where it makes a site's atoms differ, the largest is given. An NQR line leaves out the hyperfine field of that order, which would split it.", "The remaining notes are on the crystal's structure and ground state.", "A partly filled 5f shell has several states in r²SCAN, and a calculation can end in one that is up to 0.1 eV per atom above the lowest, with another gap and another ranking of the magnetic orders.", "The ground state's moments on neptunium are the spins alone, without the orbital moments that spin–orbit coupling brings. The real moments on neptunium, and their order, may be quite different, or they may vanish.", "r²SCAN puts the filled 5f levels of neptunium too high and the empty ones too low, so the real gap may be much wider than r²SCAN's.", "r²SCAN can choose the wrong magnetic order, or give one to a crystal that really has none."], "values": {"sites": {"Tl": {"Vzz_1e21_V_per_m2": -5.19, "asymmetry": 0.01}, "Ag": {"Vzz_1e21_V_per_m2": -7.31, "asymmetry": 0.02}, "Np": {"Vzz_1e21_V_per_m2": null}, "S1": {"Vzz_1e21_V_per_m2": -3.57, "asymmetry": 0.21, "Vzz_axis": "along c", "isotope": "33S", "quadrupole_coupling_size_MHz": 5.99, "highest_NQR_line_MHz": 3.02}, "S2": {"Vzz_1e21_V_per_m2": 6.09, "asymmetry": 0.17, "Vzz_axis": "towards a neighbouring Ag", "isotope": "33S", "quadrupole_coupling_size_MHz": 10.2, "highest_NQR_line_MHz": 5.14}}}, "structure": {"cell": {"a": 4.086, "b": 13.885, "c": 10.577}, "sites": [["Tl", "4c", 0, 0.2718, 0.25], ["Ag", "4c", 0, 0.563, 0.25], ["Np", "4a", 0, 0, 0], ["S", "4c", 0, 0.9452, 0.25], ["S", "8f", 0, 0.3724, 0.5329]], "relaxed_in": "r²SCAN", "starting_structure": "a calculated one from the Open Quantum Materials Database"}, "ground_state": {"method": "r²SCAN", "program": "dft", "energy_above_hull_meV_per_atom": 0, "magnetic_order": "antiferromagnetic"}, "notes_on_the_results": {"notes": ["In 10²¹ V/m², Vzz comes out as −18.8 (asymmetry 0.69) at Np. That isn't given as a value, since the f shell may be partly filled, and this calculation can't be relied on for which of its orbitals are filled.", "By Löwdin's projections, S1's p orbital along the axis of Vzz holds 1.53 electrons, and the two across it 1.56 each on average; S2's p orbital along the axis of Vzz holds 1.50 electrons, and the two across it 1.55 each on average. These counts move charge from anions to cations, so they compare only between sites with like neighbours, and to about 0.03 electron. In our tests an imbalance of under 0.2 electron followed the gradient poorly."]}, "run_times": {"this_property": ["r²SCAN single point with electric field gradients (24 atoms, 72 k-points, spin-polarised): 2.9 min on 16 vCPUs (AMD EPYC).", "r²SCAN single point (24 atoms, 72 k-points, spin-polarised): 3.7 min on 16 vCPUs (Intel Xeon).", "Together these used 1.8 vCPU-hours."]}}